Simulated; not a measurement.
{"formula": "Rb2AgPa2Se6", "space_group": "C2/m", "property": "refractive index and optical absorption", "method": {"name": "r²SCAN+rVV10 by independent particles, moved to HSE06's gap, without excitons, local fields, phonons or spin–orbit coupling", "program": "dft", "known_error": "We have no test on magnets, and in our tests on 54 other crystals with direct gaps over 1.2 eV, it missed the refractive index measured below the gap by 3% on average."}, "notes": ["Spin–orbit coupling, which is left out, splits a partly filled f shell, and may change the gap and this spectrum markedly.", "The onsets share the error of HSE06's gap. We have no test on such magnets, and in our tests on four magnetic dioxides of actinides HSE06 missed the measured gap by 0.3 eV on average.", "Coordinates of k are in the reciprocal axes of the conventional cell.", "The remaining notes are on the crystal's structure and ground state.", "Few compounds of Pa have been made, so a missing competing phase is likelier than usual.", "A partly filled 5f shell has several states in r²SCAN, and a calculation can end in one that is up to 0.1 eV per atom above the lowest, with another gap and another ranking of the magnetic orders.", "r²SCAN puts the filled 5f levels of protactinium too high and the empty ones too low, so the real gap may be much wider than r²SCAN's.", "The ground state's two gaps alone don't show whether spin–orbit coupling has inverted the bands.", "With spin–orbit coupling a gap in r²SCAN+rVV10 is usually too narrow, unless the bands are inverted, so it needn't be nearer the real one than the gap without.", "r²SCAN+rVV10 can choose the wrong magnetic order, or give one to a crystal that really has none."], "caution": "Some of these results are doubtful; see the notes after them.", "values": {"refractive_index_at_long_wavelengths": 2.56, "electronic_permittivity": 6.56, "refractive_index_at_589_nm": 2.59, "refractive_index_at_589_nm_by_polarisation": {"perpendicular to the ab plane": 2.41, "along b": 2.41, "along a": 2.91}, "birefringence_at_long_wavelengths": 0.66, "birefringence_at_589_nm": 0.503, "abbe_number": null, "onset_of_direct_absorption_at_1_per_μm_eV": 1.11, "onset_above_band_gap_eV": 0.04, "onset_of_direct_absorption_at_10_per_μm_eV": 1.11, "direct_absorption_at_589_nm_per_μm": 0.58, "efficiency_of_an_ideal_solar_cell_0.5_μm_thick_by_direct_absorption_percent": 26.8}, "structure": {"cell": {"a": 7.16, "b": 12.307, "c": 8.346, "beta": 104.78}, "sites": [["Rb", "4g", 0, 0.1595, 0], ["Ag", "2c", 0, 0, 0.5], ["Pa", "4h", 0, 0.3375, 0.5], ["Se", "4i", 0.2886, 0, 0.2977], ["Se", "8j", 0.2347, 0.1756, 0.6946]], "relaxed_in": "r²SCAN+rVV10", "starting_structure": "a calculated one from the Alexandria database"}, "ground_state": {"method": "r²SCAN+rVV10", "program": "dft", "energy_above_hull_meV_per_atom": 66, "magnetic_order": "ferromagnetic", "kind_of_order_is_decided_in_this_method": false}, "notes_on_the_results": {"notes": ["Every transition is moved up by 0.63 eV, which makes the least direct gap 1.11 eV, as in HSE06. The band gap in HSE06 is 1.07 eV, and without phonons nothing is absorbed between the two.", "The transition across r²SCAN+rVV10's least direct gap, at a point near k = (0.14, 0.39, −0.39), is weak: its Kane energy 2|p|²/m is 0.05 eV, as a mean over polarisations. No transition at that point up to 3.0 eV higher has a mean Kane energy of 1 eV. But absorption is strong just above that gap, so the transition across the least direct gap doesn't describe the edge.", "Some polarisation reaches 1 per μm at 1.11 eV, and at 2.38 eV all of them do, a spread of 1.27 eV. The first polarisation lies along b and the last along b, 0° apart. In between, the strongest absorption falls back to 0.58 per μm, at 2.26 eV.", "Up to 8 eV, the mean ε₂, smoothed by 0.1 eV, has peaks of 3.6 at 2.8 eV, 5.9 at 4.9 eV and 5.2 at 6.5 eV.", "Light of 589 nm lies above the direct gap, so the index there is the real part of a complex one, which we haven't tested and which can change fast with the wavelength. The mean index rises by 0.3280 from 656 to 486 nm, for an Abbe number of 4.9, which doesn't count, since the crystal absorbs at or near those wavelengths.", "Sunlight (AM1.5G) offers 45.0 mA/cm² above the band gap of 1.07 eV, of which a film 500 nm thick on a mirror, with no reflection at its front, absorbs 37.8. With only the radiative loss of a perfect absorber with that gap, a film's efficiency would be 26.8%. That is as uncertain as the absorption near the edge.", "The shift exceeds the gap that it corrects, so the strength of the absorption near the edge is uncertain. Where that absorption is strong, the index is uncertain too, even at long wavelengths. In a magnet one shift for all transitions is crude, and those within an ion's own shell, which colour many such crystals, are missing. With Pa, spin–orbit coupling could lower the edge by anything from almost nothing to about 1.2 eV, and no value from this spectrum is corrected for that. If p, d or f levels of Pa form a band edge, spin–orbit coupling mixes them, which can brighten a weak or forbidden transition, though not one that parity forbids, and can shrink the spread between polarisations. r²SCAN+rVV10 misplaces the f levels of Pa, so the transitions from or to them are unreliable.", "The remaining notes are on the crystal's structure and ground state.", "The ground state's moments on protactinium are the spins alone, without the orbital moments that spin–orbit coupling brings. The real moments on protactinium, and their order, may be quite different, or they may vanish.", "The magnetic order is undecided, since the lowest states are too close to rank with confidence."]}, "run_times": {"this_property": ["HSE06 single point with band energies, 2 runs (11 atoms, 3×3×3 k-mesh, bands at 9 k-points, spin-polarised): 6.3 to 8.0 min each on 16 vCPUs (Intel Xeon).", "PBEsol+U single point, 2 runs (11 atoms, 8 k-points, spin-polarised): 23 to 41 s each on 4 vCPUs (Intel Xeon).", "PBEsol+U search for the lowest filling of the orbitals (11 atoms, 8 k-points, spin-polarised, light settings): 18 s on 4 vCPUs (Intel Xeon).", "r²SCAN+rVV10 single point with independent-particle optics, 2 runs (11 atoms, 108 k-points, spin-polarised): 96 s (1 k-point for the optics, 39 empty bands) and 15 min (86 empty bands, k·p interpolation between the k-points) on 16 vCPUs (Intel Xeon).", "Together these used 8.2 vCPU-hours."]}}